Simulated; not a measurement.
{"title": "Solution and diffusion of Cl in amorphous Ta₇₅Si₂₅", "host": "amorphous Ta₇₅Si₂₅", "guest": "Cl", "method": "Plane-wave PAW DFT in VASP 6.6.1, as means over periodic cells of 100 to 120 atoms that learned potentials quenched. The learned potential PET-MAD-S 1.6 mapped the guest's sites and hops. r²SCAN chose among them, and relaxed the lowest site and the highest saddle. PBEsol and RPBE are single points on those structures, scaled to their own volumes of the host, and may themselves prefer others. The searches, relaxations and vibrations used 400 eV, the k-point (¼, ¼, ¼), Gaussian smearing of 0.15 eV and, for most elements, cheaper PAW files. The final single points used 500 eV, a shifted 2×2×2 mesh and smearing of 0.1 eV, extrapolated to none, with the files Si, Cl_h, Ta_pv. Atoms were moved without spin. r²SCAN's final run was repeated from starting moments for the glass alone, and for another structure if that or a rough test of its own gained over 0.01 eV. The lower counts, and the other methods have no spin. r²SCAN favours moments, so a few μB in a cell needn't mean that the real glass is magnetic. The potential's own forces on the glass alone were subtracted from it, and we added weak springs against the glass's rearrangements, which it puts too low. Sites and tops were ranked by DFT's single points, less the potential's estimate of their further relaxation, and it also chose the steps of DFT's relaxations. The highest saddle was converged on DFT's forces, has a negative curvature along its mode, and was relaxed to both sides. The energies of the other sites and tops are r²SCAN's single points at structures that the potential relaxed, and so are too high, and can lie over the converged saddle. The chain's neighbours and jumps are all the potential's, and its sample of places is spread evenly over the potential's ranking.", "lab_check": "This sort of case hasn't been checked against measurements. For H in metallic glasses, the same calculation mostly gave barriers that were too high, by 30 to 80%, and too low a D.", "known_errors": "Six cells with H, O or F were repeated in r²SCAN in four ways: on a 3×3×3 mesh, at 600 eV with more exact PAW files, relaxed on the final settings, and in a second program (our DFT code). The activation energy of diffusion moved by at most 0.08 eV or 6%, and the solution energy by at most 0.03 eV or 14% for H, and 0.11 eV or 3% for O and F. The search can err by more. A harder map, from another seed, changed neither energy in three cells with H. In six with O or F it left the solution energy alone, and changed the activation energy by −7 to +3%, or once by −13% through a fall of the glass's own. In three with Cl it moved the solution energy by −0.9 to +0.2 eV (up to 70%), and the activation energy by −8 to +39%. Relaxing four more sites in DFT gave a lower total energy in 2 of 12 cells with O or F, by 8 and 24% of the activation energy, perhaps through falls of the glass's own. No other guest had these tests. They came before a further search, with the guest in each host atom's place, which a cell names if it had it. Between the cells of one glass, the activation energy of diffusion has a standard deviation of about 15%. The solution energy's is 0.06 eV for H in alloys and 0.2 eV in nitrides and carbides (of a typical 0.4 eV), 0.2 to 0.3 eV for N, O and F (about 10%), 0.3 to 0.4 eV for B, C and Cl (35 to 50%), and 0.2, 0.45 and 0.7 eV for He, S and Ar (about 20%). Br's is 0.7 eV, as large as its typical value. A smaller difference between two hosts may be chance.", "the_host": {"cells": "3 periodic cells with no surface, chosen from four or five for a low energy and no strong Bragg peak, though so small a cell can be partly ordered or demixed. Learned potentials quenched them from the melt (NEP89, under 1 GPa, at about 4 and 60 K/ps). The learned PET-MAD-S 1.6 annealed each briefly and kept whichever of 770 or more local disturbances, swaps of unlike atoms among them, lowered it, and r²SCAN relaxed it to about zero stress, in our DFT code, which also gave its density and modulus. Such a glass can still settle further, and a deposited film can be more porous, less pure or crystalline.", "atoms_in_a_cell": {"Si": 25, "Ta": 75}, "density_g_cm3": 13.92, "rough_bulk_modulus_GPa": 210.0}, "definitions": "The guest is one added, neutral atom in a cell of fixed size. No atom is taken out, so a slow reaction with the film could end lower. Its solution energy is that of the lowest site found, over the glass and one atom's share of Cl₂ gas, in the same method. The activation energy of permeation is that of the highest saddle on the lowest chain of hops found that repeats without end, in whichever direction is easiest, from the same zero, and can be negative. That of diffusion is the difference of the two. Both are for a dilute guest that has found the lowest site, with no pores, surfaces or other guests, and none of the three includes vibrations. A chain restores the glass once in each period, so any easier way that leaves it changed, as by trading places with its atoms, is missed. Sites at which the potential shows that the glass has had a fall of its own aren't used. Where DFT still finds that the glass's moves at the site or the saddle lower it without the guest, that energy counts from the lower glass. The guest's own damage can hide such a fall, and none is taken out of the total energies of the chain and the other places. Vibrations are the guest's own, harmonic, with the host held, and at the saddle the two highest count. All three can be real there, since the unstable mode also moves the host. A zero-point term is to be added to its energy. D can be off by several orders of magnitude, and by most when cold. It's the chain's mean squared jump times the quantum harmonic rate from the lowest site over the highest saddle, with no tunnelling, no other sites filled and no other saddles. Its mean over the cells is geometric. A partial volume comes from the rise in pressure and the host's rough bulk modulus, and so does the estimated change at a relaxed volume, which isn't included in any value. Neighbours are at most 15% farther than the nearest atom, or 28% once each distance is divided by the sum of the two covalent radii. atoms_near gives the x, y and z from the guest, in Å, of the atoms within 3.4 Å. Charges are Bader's.", "means_over_the_cells": {"solution_energy_eV": {"PBEsol": 0.46, "RPBE": 1.16}, "activation_energy_of_permeation_eV": {"r²SCAN": 3.15, "PBEsol": 2.79, "RPBE": 3.34}, "activation_energy_of_diffusion_eV": {"r²SCAN": 2.46, "PBEsol": 2.33, "RPBE": 2.18}, "zero-point_terms_eV": {"r²SCAN": {"solution_energy": 0.04, "activation_energy_of_permeation": 0.02, "activation_energy_of_diffusion": -0.02}}, "log10_of_D_in_m²_per_s": {"25 °C": {"r²SCAN": -48.1, "PBEsol": -46.0, "RPBE": -43.4, "spread": 4.7}, "100 °C": {"r²SCAN": -39.8, "PBEsol": -38.1, "RPBE": -36.0, "spread": 3.8}, "400 °C": {"r²SCAN": -25.0, "PBEsol": -24.0, "RPBE": -22.9, "spread": 2.1}}, "log10_of_the_ideal_gas's_pressure_in_bar_that_half_fills_the_lowest_site": {"25 °C": {"r²SCAN": 33.9, "PBEsol": 26.1, "RPBE": 49.7, "spread": 23.6}, "100 °C": {"r²SCAN": 29.1, "PBEsol": 22.8, "RPBE": 41.6, "spread": 18.9}, "400 °C": {"r²SCAN": 20.3, "PBEsol": 16.8, "RPBE": 27.3, "spread": 10.5}}}, "methods_agree_on_the_sign_of": {"solution_energy": true, "activation_energy_of_permeation": true}, "methods'_spread_as_a_%_of_the_activation_energy_of_diffusion": 11, "by_cell": {"cell 1": {"search": "On the potential, 220 starts, 100 shakes of the lower sites and 279 rough paths gave sites at 111 places over 1 Å apart, and 42 saddles. No saddles were found to join 7 of the paths that were refined, which count by their highest points. In its further search for the lowest site, 500 starts had the guest in a host atom's place, and that atom in a hole beside it.", "solution_energy_eV": {"PBEsol": 0.84, "RPBE": 1.41}, "activation_energy_of_permeation_eV": {"r²SCAN": 3.37, "PBEsol": 3.0, "RPBE": 3.46}, "activation_energy_of_diffusion_eV": {"r²SCAN": 2.4, "PBEsol": 2.16, "RPBE": 2.05}, "r²SCAN": {"lowest_site": {"neighbours_Å": "Ta 2.39, Ta 2.44, Ta 2.51, Ta 2.51, Ta 2.60, Ta 2.80", "cell's_moment_μB": {"with_the_guest": 0.0, "glass_alone": 0.0}, "wavenumbers_per_cm": "219, 240, 342", "partial_volume_Å³": 16.9, "estimated_change_at_a_relaxed_volume_eV": -0.17, "host's_largest_move_Å": "Ta 2.08", "without_the_guest": "the glass relaxes to another state, at +0.49 eV on the searches' settings", "atoms_near": "Ta -0.24 1.67 1.69; Ta 1.41 0.65 -1.88; Ta -1.40 -1.28 1.64; Ta 2.18 -0.65 1.07; Ta 0.77 -2.40 -0.64; Ta -2.13 0.46 -1.76; Si -0.42 -1.19 -2.64; Si 0.79 -0.65 3.15; Si -1.76 2.78 -0.66"}, "highest_saddle": {"neighbours_Å": "Ta 2.31, Si 2.52, Ta 2.54, Ta 2.68, Ta 2.71", "charge_e": -0.93, "cell's_moment_μB": {"with_the_guest": 0.0, "glass_alone": 0.0}, "wavenumbers_per_cm": "140i, 210, 356", "partial_volume_Å³": 20.7, "estimated_change_at_a_relaxed_volume_eV": -0.24, "host's_largest_move_Å": "Ta 1.72", "without_the_guest": "the glass relaxes back", "atoms_near": "Ta 1.99 0.54 1.04; Si -1.19 -0.01 -2.22; Ta 1.38 0.10 -2.13; Ta -2.55 0.81 -0.05; Ta -0.91 0.21 2.55; Si -1.92 -1.69 0.99; Ta -0.24 -2.82 -0.95; Ta 0.63 -2.13 2.41; Ta -0.11 2.90 1.56; Ta -1.20 2.63 -1.77"}, "total_energies_over_the_lowest_site's_on_the_searches'_settings_eV": {"an_even_sample_of_the_places": [["7 Ta", 0.56], ["6 Ta", 1.2], ["1 Si, 6 Ta", 1.04], ["6 Ta", 1.66], ["6 Ta", 1.77], ["2 Si, 6 Ta", 2.01], ["5 Ta", 1.85], ["4 Ta", 2.12], ["5 Ta", 2.55], ["2 Si, 5 Ta", 3.32]], "one_period_of_the_chain": [{"from": "5 Ta", "site_eV": 1.18, "jump_Å": 3.0, "through": "1 Si, 4 Ta", "converged_saddle_eV": 2.22}, {"from": "5 Ta", "site_eV": 1.13, "jump_Å": 1.6, "through": "1 Si, 6 Ta", "top_eV": 1.78}, {"from": "6 Ta", "site_eV": 1.47, "jump_Å": 0.5, "through": "6 Ta", "top_eV": 1.53}, {"from": "5 Ta", "site_eV": 0.56, "jump_Å": 0.8, "through": "6 Ta", "top_eV": 0.61}, {"from": "5 Ta", "site_eV": 0.55, "jump_Å": 3.0, "through": "1 Si, 4 Ta", "rough_path's_top_eV": 1.45}, {"from": "5 Ta", "site_eV": 0.87, "jump_Å": 2.6, "through": "5 Ta", "top_eV": 2.02}, {"from": "6 Ta", "site_eV": 1.86, "jump_Å": 0.7, "through": "5 Ta", "top_eV": 1.85}, {"from": "6 Ta", "site_eV": 1.85, "jump_Å": 1.7, "through": "5 Ta", "top_eV": 2.4}, {"from": "5 Ta", "site_eV": 1.35, "jump_Å": 1.9, "through": "4 Ta", "top_eV": 1.84}, {"from": "1 Si, 5 Ta", "site_eV": 0.85, "jump_Å": 1.1, "through": "1 Si, 5 Ta", "top_eV": 0.95}, {"from": "5 Ta", "site_eV": 0.98, "jump_Å": 2.1, "through": "4 Ta", "top_eV": 1.37}, {"from": "6 Ta", "site_eV": 1.05, "jump_Å": 1.0, "through": "6 Ta", "top_eV": 1.33}, {"from": "6 Ta", "site_eV": 1.38, "jump_Å": 2.5, "through": "5 Ta", "top_eV": 1.54}, {"from": "7 Ta", "site_eV": 0.34, "jump_Å": 2.8, "through": "5 Ta", "top_eV": 2.14}, {"from": "6 Ta", "site_eV": 1.11, "jump_Å": 1.4, "through": "6 Ta", "top_eV": 1.18}, {"from": "6 Ta", "site_eV": 0.7, "jump_Å": 3.1, "through": "5 Ta", "top_eV": 1.66}, {"from": "6 Ta", "site_eV": 1.15, "jump_Å": 1.7, "through": "7 Ta", "top_eV": 2.27}, {"from": "5 Ta", "site_eV": 2.1, "jump_Å": 0.4, "through": "5 Ta", "top_eV": 2.06}, {"from": "5 Ta", "site_eV": 1.96, "jump_Å": 1.3, "through": "6 Ta", "rough_path's_top_eV": 2.44}, {"from": "5 Ta", "site_eV": 2.05, "jump_Å": 1.7, "through": "5 Ta", "top_eV": 2.25}, {"from": "5 Ta", "site_eV": 0.72, "jump_Å": 1.6, "through": "1 Si, 5 Ta", "top_eV": 1.95}, {"from": "1 Si, 6 Ta", "site_eV": 1.83, "jump_Å": 2.5, "through": "1 Si, 6 Ta", "rough_path's_top_eV": 1.76}, {"from": "5 Ta", "site_eV": 1.37, "jump_Å": 0.1, "through": "1 Si, 5 Ta", "top_eV": 1.42}, {"from": "1 Si, 5 Ta", "site_eV": 1.11, "jump_Å": 0.2, "through": "5 Ta", "top_eV": 1.03}]}}}, "cell 2": {"search": "On the potential, 220 starts, 100 shakes of the lower sites and 571 rough paths gave sites at 111 places over 1 Å apart, and 34 saddles. No saddles were found to join 13 of the paths that were refined, which count by their highest points. In its further search for the lowest site, 500 starts had the guest in a host atom's place, and that atom in a hole beside it.", "solution_energy_eV": {"r²SCAN": 0.5, "PBEsol": 0.17, "RPBE": 1.05}, "activation_energy_of_permeation_eV": {"r²SCAN": 3.28, "PBEsol": 2.89, "RPBE": 3.47}, "activation_energy_of_diffusion_eV": {"r²SCAN": 2.79, "PBEsol": 2.72, "RPBE": 2.42}, "r²SCAN": {"lowest_site": {"neighbours_Å": "Ta 2.35, Ta 2.38, Ta 2.38, Ta 2.40, Ta 2.47, Ta 2.48", "charge_e": -1.18, "cell's_moment_μB": {"with_the_guest": 0.0, "glass_alone": 0.0}, "wavenumbers_per_cm": "237, 357, 392", "partial_volume_Å³": 12.5, "estimated_change_at_a_relaxed_volume_eV": -0.1, "host's_largest_move_Å": "Si 1.95", "without_the_guest": "the glass relaxes to another state, at -0.22 eV on the searches' settings", "atoms_near": "Ta -1.66 0.32 1.64; Ta 1.41 -0.69 -1.79; Ta 1.16 -1.39 1.55; Ta -0.60 1.67 -1.63; Ta 1.59 1.84 0.45; Ta -2.02 -0.91 -1.11; Ta -0.24 -3.03 -1.16"}, "highest_saddle": {"neighbours_Å": "Si 2.34, Ta 2.37, Ta 2.38, Ta 2.40, Ta 2.80", "charge_e": -1.05, "cell's_moment_μB": {"with_the_guest": 0.0, "glass_alone": 0.0}, "wavenumbers_per_cm": "138, 295, 336", "partial_volume_Å³": 18.0, "estimated_change_at_a_relaxed_volume_eV": -0.2, "host's_largest_move_Å": "Si 1.41", "without_the_guest": "the glass relaxes back", "atoms_near": "Si 0.29 1.30 1.93; Ta -0.37 -2.32 -0.25; Ta -2.33 0.07 -0.46; Ta 1.88 -0.14 -1.48; Ta 0.99 2.53 -0.70; Ta -1.47 2.60 0.63; Ta -0.59 1.38 -2.68; Ta -1.10 -0.95 2.73"}, "total_energies_over_the_lowest_site's_on_the_searches'_settings_eV": {"an_even_sample_of_the_places": [["5 Ta", 0.96], ["6 Ta", 1.23], ["6 Ta", 1.67], ["5 Ta", 1.87], ["1 Si, 5 Ta", 1.75], ["1 Si, 4 Ta", 2.15], ["2 Si, 5 Ta", 2.35], ["1 Si, 4 Ta", 2.78], ["1 Si, 5 Ta", 3.05], ["2 Si, 4 Ta", 4.08]], "one_period_of_the_chain": [{"from": "6 Ta", "site_eV": 1.95, "jump_Å": 2.7, "through": "1 Si, 4 Ta", "converged_saddle_eV": 2.78}, {"from": "5 Ta", "site_eV": 1.57, "jump_Å": 2.0, "through": "4 Ta", "top_eV": 2.32}, {"from": "5 Ta", "site_eV": 2.13, "jump_Å": 1.8, "through": "5 Ta", "top_eV": 2.22}, {"from": "5 Ta", "site_eV": 0.87, "jump_Å": 2.4, "through": "5 Ta", "top_eV": 1.9}, {"from": "7 Ta", "site_eV": 0.52, "jump_Å": 1.2, "through": "6 Ta", "rough_path's_top_eV": 1.35}, {"from": "5 Ta", "site_eV": 1.05, "jump_Å": 2.3, "through": "6 Ta", "rough_path's_top_eV": 1.81}, {"from": "6 Ta", "site_eV": 1.23, "jump_Å": 1.4, "through": "6 Ta", "top_eV": 1.28}, {"from": "6 Ta", "site_eV": 1.08, "jump_Å": 0.2, "through": "5 Ta", "top_eV": 1.0}, {"from": "5 Ta", "site_eV": 0.93, "jump_Å": 0.1, "through": "5 Ta", "top_eV": 1.3}, {"from": "5 Ta", "site_eV": 0.78, "jump_Å": 3.6, "through": "5 Ta", "rough_path's_top_eV": 1.65}, {"from": "5 Ta", "site_eV": 1.36, "jump_Å": 3.6, "through": "5 Ta", "rough_path's_top_eV": 2.73}, {"from": "6 Ta", "site_eV": 1.88, "jump_Å": 0.2, "through": "6 Ta", "top_eV": 2.03}]}}}, "cell 3": {"search": "On the potential, 220 starts, 100 shakes of the lower sites and 223 rough paths gave sites at 108 places over 1 Å apart, and 25 saddles. No saddles were found to join 3 of the paths that were refined, which count by their highest points. In its further search for the lowest site, 500 starts had the guest in a host atom's place, and that atom in a hole beside it.", "solution_energy_eV": {"PBEsol": 0.36, "RPBE": 1.01}, "activation_energy_of_permeation_eV": {"r²SCAN": 2.8, "PBEsol": 2.49, "RPBE": 3.07}, "activation_energy_of_diffusion_eV": {"r²SCAN": 2.19, "PBEsol": 2.13, "RPBE": 2.07}, "r²SCAN": {"lowest_site": {"neighbours_Å": "Ta 2.41, Ta 2.42, Ta 2.45, Ta 2.54, Ta 2.57, Si 2.74, Si 2.75", "cell's_moment_μB": {"with_the_guest": 0.0, "glass_alone": 0.0}, "wavenumbers_per_cm": "217, 332, 365", "partial_volume_Å³": 18.5, "estimated_change_at_a_relaxed_volume_eV": -0.2, "host's_largest_move_Å": "Si 4.55", "without_the_guest": "the glass relaxes to another state, at -0.19 eV on the searches' settings", "atoms_near": "Ta -1.96 -0.37 -1.35; Ta 2.15 0.39 -1.03; Ta -0.54 -1.36 1.97; Ta 0.42 -2.45 -0.53; Ta -0.40 2.35 -0.97; Si -2.26 0.59 1.42; Si 2.16 0.42 1.65; Si -0.62 0.96 -3.10"}, "highest_saddle": {"neighbours_Å": "Ta 2.33, Ta 2.34, Ta 2.40, Ta 2.41, Ta 2.95", "charge_e": -0.96, "cell's_moment_μB": {"with_the_guest": 0.0, "glass_alone": 0.0}, "wavenumbers_per_cm": "224, 337, 432", "partial_volume_Å³": 21.5, "estimated_change_at_a_relaxed_volume_eV": -0.26, "host's_largest_move_Å": "Ta 1.12", "without_the_guest": "the glass relaxes back", "atoms_near": "Ta -0.76 1.78 -1.29; Ta 0.88 -1.97 -0.90; Ta -1.69 -1.46 0.87; Ta 0.03 1.39 1.97; Si 1.61 -0.60 2.30; Ta 2.46 1.54 0.52; Si 1.28 -0.10 -3.01; Ta -1.08 -1.42 -2.76"}, "total_energies_over_the_lowest_site's_on_the_searches'_settings_eV": {"an_even_sample_of_the_places": [["6 Ta", 0.83], ["7 Ta", 1.4], ["1 Si, 5 Ta", 1.76], ["4 Ta", 2.0], ["6 Ta", 2.01], ["5 Ta", 2.27], ["6 Ta", 1.87], ["1 Si, 5 Ta", 2.88], ["5 Ta", 3.17], ["1 Si, 4 Ta", 3.83]], "one_period_of_the_chain": [{"from": "6 Ta", "site_eV": 1.39, "jump_Å": 2.2, "through": "4 Ta", "converged_saddle_eV": 2.04}, {"from": "1 Si, 5 Ta", "site_eV": 2.33, "jump_Å": 1.3, "through": "1 Si, 5 Ta", "top_eV": 2.29}, {"from": "6 Ta", "site_eV": 1.94, "jump_Å": 0.2, "through": "6 Ta", "top_eV": 1.92}, {"from": "6 Ta", "site_eV": 1.69, "jump_Å": 0.9, "through": "6 Ta", "top_eV": 1.73}, {"from": "6 Ta", "site_eV": 1.59, "jump_Å": 2.2, "through": "6 Ta", "top_eV": 1.99}, {"from": "6 Ta", "site_eV": 0.68, "jump_Å": 2.4, "through": "6 Ta", "rough_path's_top_eV": 1.48}, {"from": "5 Ta", "site_eV": 1.32, "jump_Å": 1.4, "through": "1 Si, 5 Ta", "top_eV": 1.85}, {"from": "1 Si, 5 Ta", "site_eV": 1.83, "jump_Å": 2.8, "through": "1 Si, 6 Ta", "top_eV": 1.68}, {"from": "6 Ta", "site_eV": 0.82, "jump_Å": 1.9, "through": "5 Ta", "top_eV": 1.26}, {"from": "6 Ta", "site_eV": 0.83, "jump_Å": 1.9, "through": "4 Ta", "top_eV": 2.0}, {"from": "6 Ta", "site_eV": 1.37, "jump_Å": 0.7, "through": "7 Ta", "top_eV": 1.36}]}}}}, "doubts": ["Some of these results are doubtful; see the notes after them."], "notes_on_the_results": {"doubts": ["In cell 1, at the lowest site one of the host's Ta atoms has moved 2.1 Å, to another place. The search can miss lower sites of that sort, and the way to this one wasn't calculated.", "In cell 2, some or all of the glass's moves at the lowest site lead, without the guest, to a state 0.20 eV lower in r²SCAN. That energy counts from the lower glass, and the values that rest on it are unsure by as much.", "In cell 2, at the lowest site one of the host's Si atoms has moved 1.9 Å, to another place. The search can miss lower sites of that sort, and the way to this one wasn't calculated.", "In cell 3, at the lowest site one of the host's Si atoms has moved 4.5 Å, to another place. The search can miss lower sites of that sort, and the way to this one wasn't calculated."]}, "run_times": ["r²SCAN relaxation of the glass alone, in VASP, 3 runs (100 atoms): 234 to 419 s each on 16 vCPUs (Intel Xeon).", "a map of the guest's sites and hops on the learned potential PET-MAD-S 1.6, 3 runs (101 atoms): 2,300 to 6,049 s each on 32 vCPUs (AMD EPYC, Intel Xeon).", "r²SCAN single points, relaxations and vibrations at the guest's sites, in VASP, 5 runs (101 atoms): 507 to 2,383 s each on 32 vCPUs (AMD EPYC, Intel Xeon).", "final r²SCAN single point without spin, in VASP, 12 runs (100 to 101 atoms): 829 to 2,886 s each on 32 vCPUs (AMD EPYC, Intel Xeon).", "final r²SCAN single point with spin, in VASP, 3 runs (100 atoms): 2,606 to 2,948 s each on 32 vCPUs (AMD EPYC, Intel Xeon).", "r²SCAN single points with and without spin, in VASP, 9 runs (100 to 101 atoms): 351 to 618 s each on 16 vCPUs (AMD EPYC, Intel Xeon).", "final PBEsol single point without spin, in VASP, 12 runs (100 to 101 atoms): 308 to 613 s each on 32 vCPUs (AMD EPYC, Intel Xeon).", "final RPBE single point without spin, in VASP, 12 runs (100 to 101 atoms): 297 to 551 s each on 32 vCPUs (AMD EPYC, Intel Xeon).", "r²SCAN relaxation of the glass with its guest taken out, in VASP, 18 runs (100 atoms): 268 to 1,339 s each on 16 vCPUs (AMD EPYC, Intel Xeon).", "r²SCAN single points, saddles and vibrations along the guest's chains of hops, in VASP, 3 runs (101 atoms): 4,735 to 7,862 s each on 32 vCPUs (AMD EPYC, Intel Xeon).", "the guest in the host's atoms' places, on the learned potential PET-MAD-S 1.6, 3 runs (101 atoms): 840 to 949 s each on 32 vCPUs (AMD EPYC).", "r²SCAN single points of the guest's gas or crystal, in VASP (2 atoms): 239 s on 16 vCPUs (AMD EPYC).", "PBEsol single points of the guest's gas or crystal, in VASP (2 atoms): 205 s on 16 vCPUs (AMD EPYC).", "RPBE single points of the guest's gas or crystal, in VASP (2 atoms): 205 s on 16 vCPUs (AMD EPYC)."]}